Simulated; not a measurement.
{"material": "amorphous Ge₄₈Te₃₇S₁₅", "family": "selector and phase-change alloys", "design": {"base": "Ge", "second": "S", "second_percent": 15, "third": "Te", "third_percent": 37, "fourth": null, "fourth_percent": 0}, "nominal_atomic_percent": {"Ge": 48.0, "S": 15.0, "Te": 37.0}, "method": "One cell of this glass, which learned potentials quenched from the melt and DFT then relaxed. One cell's values scatter about the glass's. The melts were cooled under a load, which was chosen to bring six trial glasses near their measured densities. So fast a quench leaves more disorder than a real glass has, and the composition may really crystallise or unmix. VASP then calculated the cells in r²SCAN+rVV10 at one k-point, without spin. A cell counts as relaxed if no force is over 0.15 eV/Å. A learned potential proposes how the ions follow a strain or a field, and directions in which it slides are pinned. That can leave one cell's modulus a fifth too high. The moduli are Voigt's averages, an upper bound. Neighbours are counted within 0.4 Å of the sum of their covalent radii but not across four-membered rings, and their means are over the atoms. The mean bond length averages each kind of bond's median. The formation energy is from the elements' crystals and molecules, whose runs had their own cutoff and k-meshes, with no correction. The electrons' responses are plain r²SCAN's. The spectrum is of independent electrons on a finer mesh, with the empty bands raised by HSE06's shift. Tauc's line is fitted where α is 100,000 to 400,000 per cm. The index is at 1550 nm, from that spectrum alone. The index leaves out the defects' absorption, below the Tauc gap or under 0.25 eV in r²SCAN. A nearly gapless cell's index can be a fifth from the others'.", "check_against_measurements": {"summary": "Against measurements on chalcogenide films and glasses, this method's mean error, and its root-mean-square error in a change, were: density 3% low and 4% (32 cases, and 1 with no value); Young's modulus 14% low and 20% (32 cases); index 7% high and 11% (18 cases); dielectric constant κ 4% high and 24% (8 cases, and 2 with no value); Tauc gap 22% low and 29% (27 cases). Over amorphous materials of all sorts, they were 1% high and 2% for 50 bond lengths, and 1% high and 13% for 53 coordination numbers. Between like materials the Tauc gap did no better than predicting no change. There were too few cases to judge dielectric constant κ. No formation energy or thermal conductivity was compared.", "properties": {"density": {"bar": "met", "least_change_taken_as_resolved": "10%"}, "Young's modulus": {"bar": "missed, with an error in a change of 20%, against a bar of 13% and 44% for predicting no change", "least_change_taken_as_resolved": "22%"}, "refractive index": {"bar": "missed, with an error in a change of 11%, against a bar of 3.5% and 22% for predicting no change", "least_change_taken_as_resolved": "13%"}, "mean bond length": {"bar": "missed, with an error in a change of 2.7% among films, against a bar of 2% and 22% for predicting no change", "least_change_taken_as_resolved": "4%"}, "mean coordination number": {"bar": "missed, with an error in a change of 13% (15% among films), against a bar of 10% and 69% for predicting no change", "least_change_taken_as_resolved": "17%"}}, "failed": {"Tauc gap, between like materials": "an error in a change of 29%, against a bar of 9% and 24% for predicting no change"}}, "atoms_in_the_cell": {"Ge": 48, "S": 15, "Te": 37}, "density_g_per_cm3": 5.062, "youngs_modulus_gpa": 30.006, "mean_coordination": 2.96, "mean_bond_length_angstrom": 2.639, "formation_energy_ev_per_atom": -0.004, "bulk_modulus_gpa": 22.357, "shear_modulus_gpa": 11.755, "failures": [], "structure_from_the_learned_potential": {"cubic_cell_side_angstrom": 14.152, "positions_angstrom": {"Ge": [[8.236, 5.282, 4.823], [12.122, 3.908, 0.721], [6.858, 8.493, 2.663], [1.242, 4.833, 3.348], [2.215, 8.157, 5.712], [8.155, 0.568, 12.496], [7.045, 2.592, 11.509], [8.51, 7.9, 7.485], [7.92, 10.804, 5.356], [12.789, 9.7, 1.244], [0.444, 6.342, 8.624], [5.352, 2.828, 6.918], [4.966, 6.641, 10.022], [2.151, 4.942, 7.367], [4.229, 11.271, 4.123], [11.285, 3.328, 11.355], [9.931, 6.4, 0.987], [6.604, 9.327, 10.956], [2.009, 0.591, 14.057], [0.209, 6.659, 0.105], [10.421, 11.832, 0.056], [8.472, 2.634, 1.041], [1.294, 1.519, 2.073], [0.025, 12.26, 12.864], [12.657, 0.248, 8.32], [8.817, 7.135, 3.295], [12.421, 9.211, 7.07], [3.073, 4.508, 0.069], [12.081, 9.256, 11.753], [5.41, 12.889, 7.603], [4.629, 1.703, 10.705], [3.15, 1.714, 5.105], [0.379, 12.898, 6.005], [4.459, 12.093, 13.521], [8.013, 12.884, 10.753], [7.147, 10.181, 0.777], [8.362, 13.515, 2.733], [10.708, 12.254, 5.617], [4.545, 8.668, 7.045], [8.246, 0.448, 6.558], [13.445, 12.259, 9.36], [9.032, 2.096, 4.855], [4.265, 8.047, 13.153], [0.121, 2.095, 8.776], [3.651, 8.446, 1.435], [9.284, 13.284, 8.523], [8.771, 6.191, 11.121], [1.771, 1.301, 10.556]], "S": [[8.178, 10.894, 11.747], [3.555, 6.302, 11.981], [10.712, 0.739, 9.306], [5.14, 7.039, 2.377], [3.409, 7.926, 8.928], [1.942, 6.486, 1.606], [10.587, 11.565, 7.883], [7.103, 1.734, 7.993], [10.877, 9.484, 13.946], [6.058, 9.597, 4.522], [10.018, 4.238, 1.915], [2.268, 12.549, 0.247], [4.857, 10.619, 1.22], [9.958, 0.902, 3.151], [2.759, 3.246, 2.354]], "Te": [[9.854, 8.525, 5.28], [11.132, 5.816, 12.424], [0.885, 2.845, 6.287], [1.93, 13.752, 3.852], [8.945, 3.697, 9.97], [10.323, 7.491, 9.253], [3.933, 10.13, 11.644], [3.399, 11.216, 6.847], [9.561, 11.238, 2.674], [12.778, 4.227, 8.898], [6.923, 4.192, 13.539], [12.506, 6.426, 1.992], [0.567, 4.356, 13.045], [10.417, 4.094, 5.717], [14.034, 0.977, 12.583], [13.821, 7.065, 6.083], [3.595, 0.722, 7.569], [0.389, 9.2, 13.261], [6.877, 14.007, 0.636], [12.3, 0.413, 5.772], [6.591, 13.458, 4.794], [2.121, 9.579, 3.396], [6.904, 7.911, 13.355], [4.035, 4.156, 9.078], [13.116, 2.304, 2.711], [3.334, 5.728, 5.101], [12.87, 12.464, 1.149], [13.029, 10.886, 4.927], [1.724, 12.832, 10.161], [10.406, 1.411, 13.465], [6.845, 5.988, 6.967], [11.759, 12.0, 11.384], [4.169, 1.891, 13.454], [6.878, 3.254, 3.815], [7.039, 10.053, 7.974], [5.41, 13.106, 10.396], [0.069, 9.817, 8.951]]}}, "structure_relaxed_by_dft": {"cubic_cell_side_angstrom": 14.178, "positions_angstrom": {"Ge": [[8.19, 5.237, 5.047], [12.175, 3.874, 0.796], [6.957, 8.432, 2.648], [1.299, 4.916, 3.307], [1.95, 8.272, 5.704], [8.204, 0.601, 12.408], [7.054, 2.653, 11.549], [8.592, 7.946, 7.611], [7.942, 10.792, 5.3], [12.731, 9.657, 1.193], [0.342, 6.587, 8.322], [5.278, 2.959, 6.943], [5.003, 6.44, 10.294], [2.162, 5.101, 7.343], [4.333, 11.277, 4.18], [11.246, 3.184, 11.439], [9.837, 6.265, 0.921], [6.556, 9.49, 10.929], [2.077, 0.546, 14.156], [0.196, 6.623, 0.135], [10.336, 11.752, 0.027], [8.46, 2.55, 1.123], [1.335, 1.556, 2.112], [0.031, 12.232, 12.832], [12.664, 0.356, 8.455], [8.84, 6.982, 3.404], [12.389, 9.198, 7.097], [3.158, 4.61, 0.0], [12.107, 9.213, 11.702], [5.473, 13.05, 7.597], [4.66, 1.761, 10.794], [3.13, 1.812, 5.12], [0.364, 12.95, 6.097], [4.446, 12.135, 13.618], [8.006, 12.936, 10.686], [7.278, 10.053, 0.7], [8.429, 13.478, 2.646], [10.734, 12.474, 5.556], [4.782, 8.556, 7.126], [8.114, 0.389, 6.543], [13.493, 12.165, 9.137], [9.083, 2.008, 4.907], [4.131, 8.156, 13.151], [0.096, 2.297, 8.912], [3.705, 8.584, 1.425], [9.261, 13.34, 8.506], [8.838, 6.24, 11.201], [1.816, 1.31, 10.547]], "S": [[8.219, 10.955, 11.689], [3.256, 6.408, 12.08], [10.636, 0.802, 9.319], [5.158, 7.083, 2.288], [3.724, 7.961, 9.107], [2.001, 6.489, 1.559], [10.504, 11.642, 7.771], [7.065, 1.81, 7.94], [10.837, 9.426, 13.869], [6.084, 9.548, 4.482], [10.013, 4.143, 1.934], [2.311, 12.536, 0.38], [5.014, 10.627, 1.22], [10.015, 0.822, 3.198], [2.8, 3.258, 2.408]], "Te": [[9.824, 8.575, 5.307], [11.138, 5.696, 12.575], [0.853, 2.989, 6.346], [1.955, 13.823, 3.92], [8.94, 3.733, 10.015], [10.435, 7.66, 9.398], [3.868, 10.265, 11.663], [3.561, 11.195, 6.912], [9.595, 11.153, 2.699], [12.934, 4.558, 9.138], [7.047, 4.243, 13.649], [12.482, 6.42, 1.977], [0.585, 4.272, 13.165], [10.446, 4.03, 5.757], [14.159, 0.882, 12.601], [13.606, 7.066, 5.811], [3.574, 0.767, 7.555], [0.418, 9.15, 13.279], [6.996, 13.736, 0.429], [12.431, 0.545, 5.862], [6.534, 13.553, 4.534], [2.12, 9.652, 3.329], [6.741, 7.83, 13.155], [3.854, 4.162, 9.173], [13.134, 2.191, 2.706], [3.305, 5.946, 5.068], [12.857, 12.415, 1.051], [13.014, 10.964, 4.979], [1.735, 12.875, 9.996], [10.41, 1.435, 13.474], [6.942, 5.962, 7.315], [11.872, 11.945, 11.305], [4.23, 1.864, 13.519], [6.887, 3.184, 4.0], [7.044, 10.062, 7.929], [5.41, 13.192, 10.356], [0.154, 9.447, 8.987]]}}, "run_times": ["melt and quench on a learned NEP in LAMMPS, and an anneal on PET-MAD-S 1.6, 6 runs (100 atoms): 836 to 898 s each on 4 vCPUs (Intel Xeon).", "r²SCAN+rVV10 relaxation in VASP, 6 runs (100 atoms): 538 to 2,457 s each on 16 vCPUs (AMD EPYC, Intel Xeon).", "r²SCAN response to a field in VASP, with no result, 2 runs: 113 to 132 s each on 16 vCPUs (AMD EPYC).", "r²SCAN+rVV10 elastic constants in VASP, 6 runs (100 atoms): 914 to 1,689 s each on 16 vCPUs (AMD EPYC, Intel Xeon).", "HSE06 levels in VASP, 4 runs (100 atoms): 194 to 235 s each on 16 vCPUs (AMD EPYC).", "r²SCAN optical spectrum in VASP, 4 runs (100 atoms): 423 to 915 s each on 16 vCPUs (AMD EPYC).", "r²SCAN response to a field in VASP, 2 runs (100 atoms): 1,539 to 3,267 s each on 16 vCPUs (AMD EPYC, Intel Xeon).", "r²SCAN+rVV10 force constants in VASP, 2 runs (100 atoms): 609 to 796 s each on 16 vCPUs (AMD EPYC)."]}